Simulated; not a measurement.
{"formula": "In6Sn5", "space_group": "C2/m", "property": "plasma frequency and Fermi velocity", "method": {"name": "r²SCAN", "program": "The DFT code and BoltzTraP2 26.3.1", "known_error": "In our tests on 28 metals, its plasma frequencies missed the measured ones by 13% in the median and were mostly too high, most of all in the magnets Fe and FeSn, at 1.7 and 2.6 times the measured."}, "notes": ["BoltzTraP2 interpolated the bands from 11873 irreducible k-points. The sums over the Fermi surface are at 300 K, without spin–orbit coupling. The plasma frequency is Drude's, unscreened. All electrons are taken to have one mean free path λ, which isn't calculated. Correlations that make electrons heavier are left out.", "The remaining notes are on the crystal's structure and ground state.", "r²SCAN puts grey tin, the reference for Sn, about 0.1 eV per atom too far below white tin, the metal (against the real difference in Mehl et al., arXiv:2010.07168). So a metal's formation energy can be about 0.1 eV too high for each Sn atom, as our fit to measured intermetallics also finds, with a wide scatter. That changes its energy above the hull only where elemental Sn is a competing phase."], "caution": "The crystal's structure or ground state is in some doubt; see the notes after the results.", "values": {"plasma_frequency_eV": 6.0, "rms_fermi_velocity_1e5_m_per_s": 9.04, "resistivity_times_mean_free_path_1e-16_ohm_m2": 13.4, "lowest_plasma_frequency_eV": 5.21, "highest_plasma_frequency_eV": 6.44, "resistivity_times_mean_free_path_along_best_axis_1e-16_ohm_m2": 12.1, "resistivity_times_mean_free_path_along_worst_axis_1e-16_ohm_m2": 17.1}, "structure": {"cell": {"a": 6.551, "b": 11.369, "c": 9.263, "beta": 118.35}, "sites": [["In", "4i", 0.4788, 0, 0.7768], ["In", "8j", 0.0225, 0.1383, 0.7061], ["Sn", "2a", 0, 0, 0], ["Sn", "4g", 0, 0.278, 0], ["Sn", "4h", 0, 0.3551, 0.5]], "relaxed_in": "r²SCAN", "starting_structure": "a calculated one from the Alexandria database"}, "ground_state": {"method": "r²SCAN", "program": "dft", "energy_above_hull_meV_per_atom": 84, "magnetic_order": "none"}, "notes_on_the_results": {"notes": ["The plasma frequency is 6.44 eV along b, 6.26 at 8° from a and 5.21 at 8° from the normal to the ab plane, with a root mean square of 6.00. On their own k-mesh, these sums have 0.46 states per eV and atom at the Fermi level.", "The resistivity times λ is 17.1 × 10⁻¹⁶ Ω m² at 8° from the normal to the ab plane and 12.1 across that direction, with a harmonic mean of 13.4.", "The remaining notes are on the crystal's structure and ground state.", "The crystal's relaxation moved far from the starting structure."]}, "run_times": {"this_property": ["r²SCAN single point with band energies, 17 runs (11 atoms, 180 k-points): from 13 s (bands at 320 k-points) to 2.7 min (bands at 1,979 k-points) on 16 vCPUs, summing to 19 min.", "BoltzTraP2, band interpolation and Boltzmann transport, 4 runs (11 atoms): from 6 s (6 bands, 72 irreducible k-points) to 20 s (8 bands, 1,482 irreducible k-points) on 4 vCPUs (AMD EPYC), summing to 41 s.", "BoltzTraP2, band interpolation and Boltzmann transport, 2 runs (11 atoms, 8 bands): 44 s (4,076 irreducible k-points) and 5.2 min (11,873 irreducible k-points) on 32 vCPUs (AMD EPYC).", "Together these used 8.3 vCPU-hours."]}}